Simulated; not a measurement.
{"guest": "P", "face": "PtSi(011)", "about": "P on the face and between the atoms under it. That bears on whether it gathers at the face of a growing film of PtSi, or is buried in it. The face was cut from the crystal with a = 5.66, b = 3.63, c = 5.97 Å, with Si outermost.", "coverage": "1 P atom in the cell, or 1.3 on each nm²", "method": "Plane-wave PAW DFT in VASP 6.6.1, with its usual datasets at 450 eV. rev-vdW-DF2 made the structures, from the proposals of the learned potential PET-MAD. RPBE, BEEF-vdW and r²SCAN+rVV10 are single points on those, with all lengths scaled to each one's own lattice. The face is an ideal one, in a small cell with no other defect, and energies are electronic unless they say otherwise. The slab is Pt32Si32, 11.3 Å thick with its lowest 20 atoms held, in a cell of 0.79 nm² by 24.9 Å. Its k-mesh is 3×3 for structures and 4×4 shifted for energies, which are extrapolated from a Gaussian smearing of 0.2 eV, and have a dipole correction. The slab's runs have no spin, and each state was tested for a magnet from one start in rev-vdW-DF2. As the clean slab relaxed, an atom moved by 0.34 Å from the ideal cut. Against rev-vdW-DF2's, lengths are +0.7% in RPBE, +0.5% in BEEF-vdW, -0.5% in r²SCAN+rVV10. A depth is measured from the surface that a ball of radius 4 Å traces as it rolls over the film's nuclei. An atom is on the face where that is negative, shallow down to 2.37 Å, and deep from there to 4.73 Å.", "search": "PET-MAD relaxed 224 starts of the atom, on the face and under it, and found 18 minima that leave the other atoms on their sites. DFT relaxed the lowest few of each zone, and also started in up to three shallow holes where PET-MAD has no minimum. A zone's state is the lowest that ended there. Any structure in which whole planes of the film had slid was set aside, even if lower, since these values are for the unfaulted film. PET-MAD then tried 96 bands between near minima, and 48 pushes of the atom. A top is the highest saddle that DFT converged on the lowest route that was found between two states, and was followed down on both sides. A route may begin at any site on the face whose depth is less than −0.8 Å, since moves along the face are taken to be easier. A lower state or route may exist, and a hop this near the face needn't have the bulk's barrier. Last, as a test, each buried state with a film atom over 0.6 Å off its clean site was shaken at random, by about 0.08 Å an atom, and relaxed again. One such shake can miss an unstable state.", "known_errors": ["Our check against measurements, mostly quoted ones, had only lone atoms in pure metals, with no halogen and only two on a lattice site. It added the interstitials' zero-point energies. For the deepest H's energy against the enthalpy of solution in the bulk, in 14 cases (H), rev-vdW-DF2 was off by a mean 0.11 eV (24% of their mean size), and by 21% in the changes between them, which met our mark. The first figure is 42% in RPBE, 52% in BEEF-vdW and 23% in r²SCAN+rVV10. For the face's state against the deepest, beside the enthalpy of segregation, in 15 cases (C, S, Si and H), rev-vdW-DF2 was off by a mean 0.29 eV (23% of their mean size), and by 56% in the changes between them, which missed our mark. The first figure is 25% in RPBE, 25% in BEEF-vdW and 30% in r²SCAN+rVV10. Those on a lattice site were off by 0.70 eV (50%) and 0.75 eV (79%), against measurements that we had marked beforehand as weak.", "For the barriers against measured ones, most of which are of diffusion in the bulk and were set beside the inner hop's, in 15 cases (C, H, N and O), rev-vdW-DF2 was off by a mean 0.24 eV (18% of their mean size), and by 34% in the changes between them, which missed our mark. The first figure is 17% in RPBE, 19% in BEEF-vdW and 19% in r²SCAN+rVV10.", "In random samples, the differences between a case's states and tops moved by a mean 0.01 eV (1% of their mean size) and at most 0.10 eV, in 174 cases, with two more k-points each way in rev-vdW-DF2. Lone atoms' formation energies then moved by a mean 0.01 eV (1% of their mean size) and at most 0.14 eV, in 171 cases. The Bader charges' grid wasn't tested.", "Our DFT code, a second code with its own datasets, differed on the energies between states and tops by a mean 0.02 eV (1% of their mean size) and at most 0.14 eV, in 122 cases, and in r²SCAN+rVV10 by a mean 0.02 eV (1% of their mean size) and at most 0.15 eV, in 122 cases. It didn't repeat the formation energies.", "On lattice sites, a larger slab moved those differences in rev-vdW-DF2 by a mean 0.11 eV (13% of their mean size) and at most 0.53 eV, in 18 cases, and the formation energies by a mean 0.09 eV (5% of their mean size) and at most 0.59 eV, in 20 cases.", "Between the atoms, a larger slab moved those differences in rev-vdW-DF2 by a mean 0.08 eV (4% of their mean size) and at most 0.37 eV, in 9 cases, and the formation energies by a mean 0.05 eV (4% of their mean size) and at most 0.20 eV, in 9 cases.", "With three times the starts, on the same potential, 1 of 119 states and 1 of 15 tops were new or over 0.05 eV lower."], "states": {"on the face": {"formation_energy_eV": {"from": "PH3 less 3/2 H2, in the gas", "rev-vdW-DF2": -0.28, "RPBE": 0.02, "BEEF-vdW": -0.23, "r²SCAN+rVV10": -0.27, "range": "0.30 eV, 150% of their mean size", "signs": "too near zero to tell"}, "in_rev-vdW-DF2": {"depth_Å": -1.99, "height_over_the_clean_face's_outermost_atoms_Å": 1.47, "nearest_neighbours_Å": {"Si": [2.3, 2.31], "Pt": [2.65]}, "bader_charge_e": -0.6, "largest_move_of_a_film_atom_Å": 0.24, "strain_energy_of_the_film_without_its_guests_on_the_structures_mesh_eV": 0.35, "wavenumbers_cm-1": "119 215 325", "it_and_its_neighbours_Å": "P 0.00 0.00 1.47; Si 1.62 -0.72 0.00; Si -0.42 1.73 -0.01; Pt -0.68 -0.48 -1.05"}}, "shallow": {"formation_energy_eV": {"from": "PH3 less 3/2 H2, in the gas", "rev-vdW-DF2": 2.22, "RPBE": 2.54, "BEEF-vdW": 2.28, "r²SCAN+rVV10": 2.5, "range": "0.32 eV, 13% of their mean size", "signs": "agree"}, "energy_over_that_on_the_face_eV": {"rev-vdW-DF2": 2.5, "RPBE": 2.52, "BEEF-vdW": 2.51, "r²SCAN+rVV10": 2.76, "range": "0.26 eV, 10% of their mean size", "signs": "agree"}, "in_rev-vdW-DF2": {"depth_Å": 1.87, "height_over_the_clean_face's_outermost_atoms_Å": -2.39, "nearest_neighbours_Å": {"Si": [2.2, 2.33], "Pt": [2.42, 2.44, 2.47]}, "bader_charge_e": -0.63, "largest_move_of_a_film_atom_Å": 1.15, "strain_energy_of_the_film_without_its_guests_on_the_structures_mesh_eV": 2.75, "wavenumbers_cm-1": "232 307 382", "it_and_its_neighbours_Å": "P 0.00 0.00 -2.39; Si -1.20 -1.81 -2.76; Si -0.34 1.61 -0.74; Pt 1.32 -1.11 -4.09; Pt -1.02 0.77 -4.47; Pt 0.89 -0.44 -0.12"}}, "deep": {"formation_energy_eV": {"from": "PH3 less 3/2 H2, in the gas", "rev-vdW-DF2": 2.87, "RPBE": 3.17, "BEEF-vdW": 2.94, "r²SCAN+rVV10": 3.28, "range": "0.41 eV, 13% of their mean size", "signs": "agree"}, "energy_over_that_on_the_face_eV": {"rev-vdW-DF2": 3.15, "RPBE": 3.15, "BEEF-vdW": 3.17, "r²SCAN+rVV10": 3.55, "range": "0.40 eV, 12% of their mean size", "signs": "agree"}, "in_rev-vdW-DF2": {"depth_Å": 4.66, "height_over_the_clean_face's_outermost_atoms_Å": -5.43, "nearest_neighbours_Å": {"Si": [2.19, 2.21], "Pt": [2.31, 2.34, 2.56]}, "bader_charge_e": -0.74, "largest_move_of_a_film_atom_Å": 0.95, "strain_energy_of_the_film_without_its_guests_on_the_structures_mesh_eV": 3.25, "wavenumbers_cm-1": "321 346 420", "it_and_its_neighbours_Å": "P 0.00 0.00 -5.43; Si 1.36 1.67 -5.83; Si -2.17 -0.07 -5.04; Pt 0.43 -0.73 -3.28; Pt 1.11 -1.14 -7.14; Pt -1.20 0.86 -7.52"}}}, "barriers": {"rates": "By transition-state theory for one atom, at kT/h over the highest in free energy of the top and the two states, with no tunnelling or count of equivalent paths. Only that atom vibrates, harmonically and as in rev-vdW-DF2, with modes under 50 cm⁻¹ raised to that. At a top it has the two modes across its own motion.", "°C": [200, 300, 400], "from the face to the shallow state": {"route": "PET-MAD's route has 4 saddles, of which DFT tried the highest 4. DFT tried the tops of 3 routes.", "inward": {"barrier_eV": {"rev-vdW-DF2": 2.72, "RPBE": 2.81, "BEEF-vdW": 2.73, "r²SCAN+rVV10": 3.13, "range": "0.41 eV, 14% of their mean size"}, "rev-vdW-DF2_zero_point_change_to_the_top_eV": 0.0, "rev-vdW-DF2_prefactor_at_300_°C_per_s": "2.5e+12", "log10_rate_constant_per_s": {"rev-vdW-DF2": [-16.5, -11.4, -7.9], "RPBE": [-17.5, -12.3, -8.6], "BEEF-vdW": [-16.6, -11.6, -8.0], "r²SCAN+rVV10": [-20.9, -15.1, -11.0], "range": [4.4, 3.7, 3.1]}}, "outward": {"no_single_barrier_or_rate": "In rev-vdW-DF2 on the structures' mesh, the route passes a minimum 0.55 eV under this state, at a depth of 0.1 Å, from which it has to climb 0.35 eV. That minimum would hold the atom, and the top's height wouldn't give the time that this way takes.", "top_over_this_state_eV": {"rev-vdW-DF2": 0.22, "RPBE": 0.29, "BEEF-vdW": 0.22, "r²SCAN+rVV10": 0.37, "range": "0.15 eV, 55% of their mean size"}}, "top_in_rev-vdW-DF2": {"depth_Å": 1.51, "height_over_the_clean_face's_outermost_atoms_Å": -1.92, "nearest_neighbours_Å": {"Si": [2.24, 2.33, 2.42], "Pt": [2.28, 2.52]}, "bader_charge_e": -0.69, "largest_move_of_a_film_atom_Å": 1.53, "strain_energy_of_the_film_without_its_guests_on_the_structures_mesh_eV": 2.77, "wavenumbers_cm-1": "273 334", "it_and_its_neighbours_Å": "P 0.00 0.00 -1.92; Si -0.81 2.09 -1.92; Pt 0.41 -0.34 0.30; Si -1.41 -1.54 -2.94; Si 2.39 0.28 -1.75; Pt 0.85 -0.98 -4.08"}, "minima_on_its_two_sides_in_rev-vdW-DF2": {"outer": {"is": "with one of the film's atoms moved by over 1.5 Å", "depth_Å": 0.06, "eV_against_the_top_on_the_structures_mesh": -0.76}, "inner": {"is": "shallow", "depth_Å": 1.66, "eV_against_the_top_on_the_structures_mesh": -0.04}}}, "from the shallow state to the deep state": {"route": "PET-MAD's route has 4 saddles, of which DFT tried the highest 1. DFT tried the tops of 2 routes.", "inward": {"no_single_barrier_or_rate": "In rev-vdW-DF2 on the structures' mesh, the route passes a minimum 1.19 eV under this state, at a depth of 1.9 Å, from which it has to climb 2.99 eV. That minimum would hold the atom, and the top's height wouldn't give the time that this way takes.", "top_over_this_state_eV": {"rev-vdW-DF2": 1.84, "RPBE": 1.69, "BEEF-vdW": 1.77, "r²SCAN+rVV10": 2.01, "range": "0.32 eV, 18% of their mean size"}}, "outward": {"no_single_barrier_or_rate": "In rev-vdW-DF2 on the structures' mesh, the route passes a minimum 0.51 eV under this state, at a depth of 3.3 Å, from which it has to climb 1.69 eV. That minimum would hold the atom, and the top's height wouldn't give the time that this way takes.", "top_over_this_state_eV": {"rev-vdW-DF2": 1.18, "RPBE": 1.06, "BEEF-vdW": 1.11, "r²SCAN+rVV10": 1.22, "range": "0.16 eV, 14% of their mean size"}}, "top_in_rev-vdW-DF2": {"depth_Å": 2.96, "height_over_the_clean_face's_outermost_atoms_Å": -3.97, "nearest_neighbours_Å": {"Si": [2.12], "Pt": [2.21, 2.23, 2.51]}, "bader_charge_e": -0.28, "largest_move_of_a_film_atom_Å": 1.07, "strain_energy_of_the_film_without_its_guests_on_the_structures_mesh_eV": 4.48, "wavenumbers_cm-1": "401 453", "it_and_its_neighbours_Å": "P 0.00 0.00 -3.97; Si -1.13 0.77 -5.58; Pt 0.19 -2.04 -3.15; Pt 1.97 1.03 -3.82; Pt -0.64 2.38 -3.49"}, "minima_on_its_two_sides_in_rev-vdW-DF2": {"outer": {"is": "with one of the film's atoms moved by over 1.5 Å", "depth_Å": 1.92, "eV_against_the_top_on_the_structures_mesh": -2.99}, "inner": {"is": "with one of the film's atoms moved by over 1.5 Å", "depth_Å": 3.27, "eV_against_the_top_on_the_structures_mesh": -1.69}}}}, "doubts": ["Some of these results are doubtful; see the notes after them."], "notes_on_the_results": {"doubts": ["The shallow state isn't the lowest that was found. A structure with one of the film's atoms moved by over 1.5 Å lies 1.19 eV lower, in rev-vdW-DF2 on the structures' mesh, and such structures weren't sought for themselves.", "The deep state isn't the lowest that was found. A structure with one of the film's atoms moved by over 1.5 Å lies 0.51 eV lower, in rev-vdW-DF2 on the structures' mesh, and such structures weren't sought for themselves."]}, "run_times": ["rev-vdW-DF2 single points on a crystal at several volumes in VASP (8 atoms): 790 s on 16 vCPUs (AMD EPYC).", "RPBE single points on a crystal at several volumes in VASP (8 atoms): 208 s on 16 vCPUs (AMD EPYC).", "BEEF-vdW single points on a crystal at several volumes in VASP (8 atoms): 862 s on 16 vCPUs (AMD EPYC).", "r²SCAN+rVV10 single points on a crystal at several volumes in VASP (8 atoms): 845 s on 16 vCPUs (AMD EPYC).", "a search with the learned potential PET-MAD, 6 runs (64 to 65 atoms): 21 to 9,640 s each on 16 vCPUs (AMD EPYC, Intel Xeon).", "rev-vdW-DF2 relaxation of a slab in VASP, with the learned potential PET-MAD choosing the steps, 18 runs (64 to 65 atoms): 331 to 3,657 s each on 16 vCPUs (AMD EPYC, Intel Xeon).", "rev-vdW-DF2 single point on a slab in VASP, with Bader's charges by critic2, 7 runs (64 to 65 atoms): 338 to 595 s each on 16 vCPUs (AMD EPYC).", "RPBE, BEEF-vdW and r²SCAN+rVV10 single points on a slab in VASP, 6 runs (64 to 65 atoms): 1,494 to 2,936 s each on 16 vCPUs (AMD EPYC, Intel Xeon).", "rev-vdW-DF2 test for spin in VASP (64 atoms): 1,245 s on 16 vCPUs (AMD EPYC).", "rev-vdW-DF2 test for spin, force constants of a guest, and single point without it in VASP, 5 runs (65 atoms): 2,481 to 11,293 s each on 16 vCPUs (AMD EPYC, Intel Xeon).", "rev-vdW-DF2 search for a saddle in VASP, with the learned potential PET-MAD choosing the steps, 10 runs (65 atoms): 1,132 to 3,093 s each on 16 vCPUs (AMD EPYC).", "rev-vdW-DF2 relaxations from a saddle's two sides in VASP, with the learned potential PET-MAD choosing the steps, 2 runs (65 atoms): 2,696 to 5,393 s each on 16 vCPUs (AMD EPYC, Intel Xeon).", "rev-vdW-DF2 relaxation of a molecule, and its single points in four functionals, in VASP, 2 runs (2 to 4 atoms): 132 to 197 s each on 16 vCPUs (AMD EPYC)."]}